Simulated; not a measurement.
{"formula": "ScZrPt4Si2", "space_group": "Amm2", "property": "relaxed structure and formation energy", "method": {"name": "r²SCAN", "program": "our DFT code", "known_error": "On alloys and other crystals with few anions or none in our tests, it missed measured formation enthalpies by 0.05 eV per atom and volumes by 1.5% on average. Its competing phases and elements may have used any of our builds. Put on one zero, their energies agreed within 0.13 meV per atom in nine of ten, but about one magnetic run in fifty ended in another state."}, "notes": ["A learned potential took the relaxation's first steps, and DFT finished it. No distortion of lower symmetry was looked for, except any that an order of spins or orbitals brings, so the crystal may be unstable against one.", "The values with spin–orbit coupling rest on a further run, with no atom moved. All the others leave it out. In our tests on six compounds, our DFT code and VASP differed by 0.01 eV per atom on average in the coupling's effect on the formation energy.", "The hull is built from a list of measured and predicted phases of these elements, in the same method. Most of those were relaxed by a learned potential and then loosely by DFT, which in a few left the potential's cell as it was.", "In our tests the cohesive energies of 22 transition metals missed by 0.4 eV per atom on average, and a compound carries its elements' errors in proportion.", "The states at the Fermi level are averaged over about 0.1 eV.", "A label such as Pt1 counts that element's sites, in the structure's order.", "The formation energy is relative to hcp Sc (ferromagnetic in r²SCAN, unlike the real metal; the moments lower that metal by about 40 meV per Sc atom), ω-Zr (lower in r²SCAN than its usual form), fcc Pt and diamond Si.", "Our list of phases has no other structure of this formula, so none was compared."], "structure": {"cell": {"a": 6.913, "b": 3.818, "c": 9.692}, "sites": [["Sc", "2a", 0, 0, 0], ["Zr", "2b", 0.5, 0, 0.1098], ["Pt", "4c", 0.2021, 0, 0.6941], ["Pt", "4c", 0.2979, 0, 0.4145], ["Si", "2a", 0, 0, 0.2835], ["Si", "2b", 0.5, 0, 0.8261]], "relaxed_in": "r²SCAN", "before_relaxation": {"source": "a calculated one from the Open Quantum Materials Database", "space_group": "Amm2", "cell": {"a": 6.97, "b": 3.831, "c": 9.755}, "sites": [["Sc", "2a", 0, 0, 0], ["Zr", "2b", 0.5, 0, 0.1072], ["Pt", "4c", 0.2011, 0, 0.692], ["Pt", "4c", 0.2979, 0, 0.4139], ["Si", "2a", 0, 0, 0.2834], ["Si", "2b", 0.5, 0, 0.8236]]}}, "values": {"formation_energy_eV_per_atom": -1.18, "energy_above_hull_meV_per_atom": 0, "cohesive_energy_eV_per_atom": 6.4, "band_gap_eV": 0.0, "states_at_fermi_level_per_eV_per_atom": 0.29, "unenhanced_sommerfeld_coefficient_mJ_per_K2_per_mol_of_atoms": 0.68, "density_g_per_cm3": 12.63, "volume_Å3_per_atom": 15.99, "magnetic_order": "none", "formation_energy_with_spin_orbit_eV_per_atom": -1.161, "band_gap_with_spin_orbit_eV": 0.0, "states_at_fermi_level_with_spin_orbit_per_eV_per_atom": 0.29, "dimensions_of_bonding": 3, "is_polar": true, "nearest_neighbours_Å": {"Pt–Si": 2.42, "Sc–Si": 2.75, "Zr–Si": 2.75}, "neighbours": {"Sc": "3 Si (1 at 2.75 and 2 at 2.84 Å), 10 Pt (4 at 2.93, 4 at 3.02 and 2 at 3.28 Å) and 2 Zr at 3.62 Å", "Zr": "3 Si (1 at 2.75 and 2 at 2.84 Å), 10 Pt (4 at 2.92, 4 at 3.03 and 2 at 3.27 Å) and 2 Sc at 3.62 Å", "Pt1": "3 Si (1 at 2.42 and 2 at 2.52 Å), 4 Pt (2 at 2.79 and 2 at 2.94 Å), 2 Zr at 2.92 Å and 3 Sc (2 at 3.02 and 1 at 3.28 Å) [distorted cuboctahedron]", "Pt2": "3 Si (1 at 2.42 and 2 at 2.52 Å), 4 Pt (2 at 2.79 and 2 at 2.94 Å), 2 Sc at 2.93 Å and 3 Zr (2 at 3.03 and 1 at 3.27 Å) [distorted cuboctahedron]", "Si1": "6 Pt (2 at 2.42 and 4 at 2.52 Å) and 3 Sc (1 at 2.75 and 2 at 2.84 Å)", "Si2": "6 Pt (2 at 2.42 and 4 at 2.52 Å) and 3 Zr (1 at 2.75 and 2 at 2.84 Å)"}, "shortest_distances_of_other_pairs_Å": {"Sc–Sc": 3.82, "Zr–Zr": 3.82, "Si–Si": 3.82}, "lowest_mixture_of_other_formulas": [{"formula": "Sc2Pt3Si2", "space_group": "Pbam", "share_of_atoms": 0.438, "formation_energy_eV_per_atom": -1.274, "structure_is_from": "the Materials Project"}, {"formula": "ZrPt5Si", "space_group": "P4/mmm", "share_of_atoms": 0.328, "formation_energy_eV_per_atom": -1.013, "structure_is_by_analogy": true}, {"formula": "ZrPtSi", "space_group": "Pnma", "share_of_atoms": 0.234, "formation_energy_eV_per_atom": -1.236, "structure_is_from": "the Materials Project"}], "energy_above_that_mixture_meV_per_atom": 0}, "notes_on_the_results": {"notes": ["The relaxed crystal is itself among the listed phases, one from OQMD.", "No lower state came from starting with parallel spins."]}, "run_times": {"relaxation_and_ground_state": ["The learned potential PET-MAD, first guess at the structure, which DFT may not use (8 atoms): 12 s on 4 vCPUs (AMD EPYC).", "Our DFT code, r²SCAN single point, 5 runs (8 atoms): from 11 s (240 k-points, light settings) to 28 s (750 k-points) on 4 vCPUs (AMD EPYC), summing to 97 s.", "Our DFT code, r²SCAN relaxation (8 atoms, 288 k-points, 6 steps): 15 s on 16 vCPUs (AMD EPYC).", "Our DFT code, r²SCAN single point with band energies (8 atoms, 320 k-points, bands at 295 k-points): 10 s on 16 vCPUs (AMD EPYC).", "Our DFT code, r²SCAN single point with density of states (8 atoms, 144 k-points, 1,152-point k-mesh for the density of states): 27 s on 4 vCPUs (AMD EPYC).", "Our DFT code, r²SCAN+SOC single point with density of states (8 atoms, 144 k-points, 1,152-point k-mesh for the density of states): 31 s on 16 vCPUs (AMD EPYC).", "Together these used 24 vCPU-minutes."]}}